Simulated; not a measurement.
{"formula": "BaLa2MnN4", "space_group": "Cmcm", "property": "electric field gradients and quadrupole couplings", "method": {"name": "r²SCAN", "program": "dft", "known_error": "In our tests on 74 crystals, none a known magnet or with a U, 83 quadrupole couplings lay typically 10% from the measured ones, but small ones can be far off, and in four salts with nearly degenerate d orbitals Fe's Mössbauer splittings were mostly 1.6 to 3 times too large."}, "notes": ["The gradients are for atoms at rest. Vzz is the tensor's principal value of largest size. A coupling is the size of eQVzz/h, for the isotope's tabulated quadrupole moment Q (Stone, IAEA, INDC(NDS)-0833, 2021). A site's number counts its element's sites in the structure's order.", "The gradients are those of the magnetic state, whose order, uneven filling of the orbitals or slight distortion can give a site a gradient or an asymmetry that the structure's symmetry forbids. Where it makes a site's atoms differ, the largest is given. An NQR line leaves out the hyperfine field of that order, which would split it.", "The remaining notes are on the crystal's structure and ground state.", "r²SCAN can give a metal moments that are too large, or that the real one lacks, and can choose the wrong order."], "caution": "Some of these results are doubtful; see the notes after them.", "values": {"sites": {"Ba": {"Vzz_1e21_V_per_m2": 12.4, "asymmetry": 0.17, "isotope": "137Ba", "quadrupole_coupling_size_MHz": 70.9, "highest_NQR_line_MHz": 35.6}, "La": {"Vzz_1e21_V_per_m2": 4.73, "asymmetry": 0.26, "isotope": "139La", "quadrupole_coupling_size_MHz": 23.6, "highest_NQR_line_MHz": 5.02}, "Mn": {"Vzz_1e21_V_per_m2": 4.12, "asymmetry": 0.2, "Vzz_axis": "along b", "isotope": "55Mn", "quadrupole_coupling_size_MHz": 32.9, "highest_NQR_line_MHz": 9.79}, "N1": {"Vzz_1e21_V_per_m2": 4.9, "asymmetry": 0.02, "isotope": "14N", "quadrupole_coupling_size_MHz": 2.42, "highest_NQR_line_MHz": 1.83}, "N2": {"Vzz_1e21_V_per_m2": -3.11, "asymmetry": 0.43, "isotope": "14N", "quadrupole_coupling_size_MHz": 1.54, "highest_NQR_line_MHz": 1.32}, "N3": {"Vzz_1e21_V_per_m2": -1.35, "asymmetry": 0.58, "isotope": "14N", "quadrupole_coupling_size_MHz": 0.669, "highest_NQR_line_MHz": 0.599}}}, "structure": {"cell": {"a": 3.649, "b": 12.62, "c": 12.32}, "sites": [["Ba", "4c", 0, 0.1001, 0.25], ["La", "8f", 0, 0.3693, 0.0422], ["Mn", "4c", 0, 0.819, 0.25], ["N", "4a", 0, 0, 0], ["N", "4c", 0, 0.3815, 0.25], ["N", "8f", 0, 0.2601, 0.6291]], "relaxed_in": "r²SCAN", "starting_structure": "a calculated one from the Alexandria database"}, "ground_state": {"method": "r²SCAN", "program": "dft", "energy_above_hull_meV_per_atom": 52, "magnetic_order": "antiferromagnetic"}, "notes_on_the_results": {"notes": ["By Löwdin's projections, Mn's d orbitals hold 5.37 electrons, and dxy + dx²−y² − (dxz + dyz)/2 − dz² is −0.08, with z along the axis of Vzz. These counts move charge from anions to cations, so they compare only between sites with like neighbours, and to about 0.03 electron. A positive imbalance makes Vzz more positive, but uneven p orbitals, which aren't counted, often outweigh it.", "At Ba, La, N1, N2 and N3, a coarser mesh of k-points may change the gradient by up to a quarter, or by 0.04 × 10²¹ V/m² where it is small.", "The remaining notes are on the crystal's structure and ground state.", "Without a U, r²SCAN may turn an insulating nitride with moments into a metal: in our tests HSE06 opened a gap of over 0.3 eV in 12 of 40 such metals."]}, "run_times": {"this_property": ["r²SCAN single point with electric field gradients, 2 runs (16 atoms, spin-polarised): 49 s (324 k-points) and 1.7 min (648 k-points) on 16 vCPUs (AMD EPYC).", "r²SCAN single point (16 atoms, 324 k-points, spin-polarised): 83 s on 16 vCPUs (AMD EPYC).", "Together these used 62 vCPU-minutes."]}}